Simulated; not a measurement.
{"material": "amorphous Ge₃₆Sn₅Te₅₉", "family": "selector and phase-change alloys", "design": {"base": "Te", "second": "Ge", "second_percent": 36, "third": "Sn", "third_percent": 5, "fourth": null, "fourth_percent": 0}, "nominal_atomic_percent": {"Ge": 36.0, "Sn": 5.0, "Te": 59.0}, "method": "A learned potential (a NEP) cooled 6 melts of about 100 atoms (starting temperature 1200 K) at 0.7 to 2.1 K/ps, under 0.3 GPa, and another, PET-MAD, annealed them. r²SCAN+rVV10 then relaxed each glass's atoms and volume at 0 K. The melts were cooled under a load, which was chosen to bring six trial glasses near their measured densities. So fast a quench leaves more disorder than a real glass has, and the composition may really crystallise or unmix. The cells were relaxed in r²SCAN+rVV10 at one k-point, without spin, first by VASP and then more tightly by our DFT code, which moved a cell's atoms by up to 0.16 Å. The density, the neighbours, the spectrum and HSE06's levels are our DFT code's, of the cells as it left them. The moduli, the formation energy and any dielectric constant are VASP's, of the cells as VASP had left them. A cell counts as relaxed if no force is over 0.15 eV/Å. A learned potential proposes how the ions follow a strain or a field, and directions in which it slides are pinned. That can leave one cell's modulus a fifth too high. The moduli are Voigt's averages, an upper bound. Neighbours are counted within 0.4 Å of the sum of their covalent radii but not across four-membered rings, and their means are over the atoms. The mean bond length averages each kind of bond's median. The formation energy is from the elements' crystals and molecules, whose runs had their own cutoff and k-meshes, with no correction. The electrons' responses are plain r²SCAN's. The spectrum is our DFT code's, of independent electrons on a 2×2×2 mesh, with the empty bands raised by HSE06's shift. Tauc's line is fitted where α is 100,000 to 400,000 per cm. The index is at 1550 nm, from that spectrum alone. The index leaves out the defects' absorption, below the Tauc gap or under 0.25 eV in r²SCAN. A nearly gapless cell's index can be a fifth from the others'. The gap between a cell's HSE06 levels is left out where its gap at Γ in r²SCAN+rVV10 is under 0.25 eV, as such a cell may have a lower state with spin. In plain r²SCAN the mean gap of the cells whose HSE06 gaps are given is 0.39 eV at Γ, but 0.21 eV on the spectrum's mesh, so a gap at Γ can overstate a cell's band gap.", "check_against_measurements": {"summary": "Against measurements on chalcogenide films and glasses, this method's mean error, and its root-mean-square error in a change, were: density 3% low and 4% (32 cases, and 1 with no value); Young's modulus 14% low and 20% (32 cases); index 7% high and 11% (18 cases); dielectric constant κ 4% high and 24% (8 cases, and 2 with no value); Tauc gap 22% low and 29% (27 cases). Over amorphous materials of all sorts, they were 1% high and 2% for 50 bond lengths, and 1% high and 13% for 53 coordination numbers. Between like materials the Tauc gap did no better than predicting no change. There were too few cases to judge dielectric constant κ. No formation energy or thermal conductivity was compared. The check didn't have our DFT code's relaxation, spectra and levels, so the errors with those are untested.", "properties": {"density": {"bar": "met", "least_change_taken_as_resolved": "10%"}, "Young's modulus": {"bar": "missed, with an error in a change of 20%, against a bar of 13% and 44% for predicting no change", "least_change_taken_as_resolved": "22%"}, "refractive index": {"bar": "missed, with an error in a change of 11%, against a bar of 3.5% and 22% for predicting no change", "least_change_taken_as_resolved": "13%"}, "mean bond length": {"bar": "missed, with an error in a change of 2.7% among films, against a bar of 2% and 22% for predicting no change", "least_change_taken_as_resolved": "4%"}, "mean coordination number": {"bar": "missed, with an error in a change of 13% (15% among films), against a bar of 10% and 69% for predicting no change", "least_change_taken_as_resolved": "17%"}}, "failed": {"Tauc gap, between like materials": "an error in a change of 29%, against a bar of 9% and 24% for predicting no change"}}, "caution": "Some of these results are doubtful; see the notes after them.", "density_g_per_cm3": {"mean": 5.554, "standard_error": 0.045, "cells": 5}, "youngs_modulus_gpa": null, "refractive_index": {"mean": 4.681, "standard_error": 0.135, "cells": 5}, "static_dielectric_constant": {"mean": 32.038, "standard_error": 2.4, "cells": 2}, "tauc_gap_ev": {"mean": 0.371, "standard_error": 0.055, "cells": 5}, "mean_coordination": {"mean": 2.816, "standard_error": 0.016, "cells": 5}, "mean_bond_length_angstrom": {"mean": 2.73, "standard_error": 0.02, "cells": 5}, "formation_energy_ev_per_atom": {"mean": 0.026, "standard_error": 0.005, "cells": 5}, "reuss_lower_bound_on_youngs_modulus_gpa": null, "neighbours": {"Ge": {"Ge": {"number": 0.333, "median_distance_angstrom": 2.56}, "Te": {"number": 3.133, "median_distance_angstrom": 2.697}}, "Sn": {"Ge": {"number": 0.04, "median_distance_angstrom": 2.962}, "Te": {"number": 3.08, "median_distance_angstrom": 2.989}}, "Te": {"Ge": {"number": 1.912, "median_distance_angstrom": 2.697}, "Sn": {"number": 0.261, "median_distance_angstrom": 2.989}, "Te": {"number": 0.217, "median_distance_angstrom": 2.822}}}, "spectrum": {"note": "Near and below the gap it includes the defect states that so fast a quench leaves. There one cell's transition can dominate, and so coarse a mesh can exaggerate it. Points that those lowest transitions dominate are left out.", "photon_energy_ev": [0.9, 1.4, 1.9, 2.4, 2.9, 3.4], "epsilon_2": [8.734, 12.458, 13.96, 15.683, 16.283, 15.816]}, "each_cells_hse06_gap_between_levels_at_gamma_ev": [null, 0.595, 0.827, 0.385, 0.536], "hse06_shift_of_the_spectrum_ev": 0.254, "each_cells_refractive_index": [4.944, 4.761, 4.799, 4.117, 4.787], "notes_on_the_results": {"why_null": "Values of youngs_modulus_gpa and reuss_lower_bound_on_youngs_modulus_gpa that aren't known to be sound are left out.", "remarks": ["1 of the 6 melts showed Bragg peaks at first, and ended amorphous only when cooled again, faster.", "1 of the 6 melts ended with crystallites or stacked layers, and is left out.", "Cell 1 gave no response to a field. As VASP had left it, its gap in r²SCAN is under 0.25 eV, which is too narrow for a finite field.", "HSE06's highest filled and lowest empty levels at Γ may be a defect's.", "HSE06's shift is how much further apart it puts the six levels on each side of the gap, on average, than r²SCAN does.", "Tauc's line is fitted to the cells' mean r²SCAN spectrum of independent electrons, raised by HSE06's shift, where α is 100,000 to 400,000 cm⁻¹.", "The cells that have a spectrum have a mean density of 5.554 g/cm³.", "These cells' mean spectrum absorbs at the index's wavelength (α is about 70,000 cm⁻¹), so that figure is the real part."]}, "run_times": ["melt and quench on a learned NEP in LAMMPS, and an anneal on PET-MAD-S 1.6, 6 runs (100 atoms): 967 to 1,458 s each on 4 vCPUs (AMD EPYC).", "r²SCAN+rVV10 relaxation in our DFT code, 5 runs (100 atoms): 67 to 95 s each on 8 vCPUs (AMD EPYC).", "r²SCAN optical spectrum and HSE06 levels in our DFT code, 5 runs (100 atoms): 119 to 325 s each on 16 vCPUs (AMD EPYC, Intel Xeon)."]}